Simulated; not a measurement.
{"formula": "Ca2Ti6O11N2", "space_group": "Cm", "property": "refractive index and optical absorption", "method": {"name": "r²SCAN by independent particles, moved to HSE06's gap, without excitons, local fields, phonons or spin–orbit coupling", "program": "dft", "known_error": "In our tests on 54 crystals with direct gaps over 1.2 eV, it missed the refractive index measured below the gap by 3% on average, while Abbe numbers were about a quarter too high, and absorption near the edge was often only half the measured."}, "notes": ["The onsets share the error of HSE06's gap. In our tests on 25 oxides of early transition metals to which it gave 2 to 4 eV, HSE06 missed the measured gap, mostly an edge of absorption, by 0.4 eV on average, and was usually too wide.", "Coordinates of k are in the reciprocal axes of the conventional cell.", "The remaining notes are on the crystal's structure and ground state.", "The gap in r²SCAN is typically 20 to 30% too narrow, by our tests."], "caution": "The crystal's structure or ground state is in some doubt; see the notes after the results.", "values": {"refractive_index_at_long_wavelengths": 2.26, "electronic_permittivity": 5.09, "refractive_index_at_589_nm": 2.35, "refractive_index_at_589_nm_by_polarisation": {"at 12° from a": 2.25, "along b": 2.34, "at 22° from c": 2.45}, "birefringence_at_long_wavelengths": 0.178, "birefringence_at_589_nm": 0.207, "abbe_number": 19, "onset_of_direct_absorption_at_1_per_μm_eV": 3.94, "onset_above_band_gap_eV": 0.34, "onset_of_direct_absorption_at_10_per_μm_eV": 4.08, "direct_absorption_at_589_nm_per_μm": 0, "efficiency_of_an_ideal_solar_cell_0.5_μm_thick_by_direct_absorption_percent": 0.1}, "structure": {"cell": {"a": 14.83, "b": 3.759, "c": 9.346, "beta": 100.67}, "sites": [["Ca", "2a", 0, 0, 0], ["Ca", "2a", 0.0775, 0, 0.5565], ["Ti", "2a", 0.3097, 0, 1.0652], ["Ti", "2a", 0.364, 0, 0.396], ["Ti", "2a", 0.4071, 0, 0.7229], ["Ti", "2a", 0.6562, 0, 0.8992], ["Ti", "2a", 0.6907, 0, 0.2516], ["Ti", "2a", 0.7559, 0, 0.5687], ["O", "2a", 0.175, 0, 0.9337], ["O", "2a", 0.2331, 0, 0.2425], ["O", "2a", 0.3808, 0, 0.9273], ["O", "2a", 0.4073, 0, 0.2195], ["O", "2a", 0.469, 0, 0.5373], ["O", "2a", 0.5343, 0, 0.8268], ["O", "2a", 0.5942, 0, 0.1004], ["O", "2a", 0.6852, 0, 0.7164], ["O", "2a", 0.7761, 0, 1.0601], ["O", "2a", 0.8305, 0, 0.3934], ["O", "2a", 0.9002, 0, 0.73], ["N", "2a", 0.2953, 0, 0.5755], ["N", "2a", 0.6491, 0, 0.4253]], "relaxed_in": "r²SCAN", "starting_structure": "a calculated one from the Materials Project"}, "ground_state": {"method": "r²SCAN", "program": "dft", "energy_above_hull_meV_per_atom": 78, "magnetic_order": "none"}, "notes_on_the_results": {"notes": ["Every transition is moved up by 1.05 eV, which makes the least direct gap 3.90 eV, as in HSE06. The band gap in HSE06 is 3.60 eV, and without phonons nothing is absorbed between the two.", "The transition across r²SCAN's least direct gap, at the zone-boundary point k = (1, 0, −0.5), is weak: its Kane energy 2|p|²/m is 0.17 eV, as a mean over polarisations. The first transition at that point whose mean Kane energy is 1 eV or more lies 1.44 eV higher.", "Some polarisation reaches 1 per μm at 3.91 eV, and at 4.09 eV all of them do, a spread of 0.18 eV. The first polarisation lies along b and the last at 26° from c, 90° apart.", "Up to 11 eV, the mean ε₂, smoothed by 0.1 eV, has peaks of 8.1 at 5.8 eV and 5.7 at 8.7 eV.", "The remaining notes are on the crystal's structure and ground state.", "The crystal's relaxation moved far from the starting structure.", "Another structure of this formula, one from the Materials Project in space group Cm too but with its atoms arranged differently, lies 9 meV per atom below the crystal."]}, "run_times": {"this_property": ["HSE06 single point with band energies (21 atoms, 36 k-points, bands at 4 k-points): 54 s on 16 vCPUs (Intel Xeon).", "r²SCAN single point with independent-particle optics (21 atoms, 81 k-points, 182 bands, k·p interpolation between the k-points): 4.9 min on 4 vCPUs (Intel Xeon).", "r²SCAN single point with independent-particle optics (21 atoms, 81 k-points, 1 k-point for the optics, 72 empty bands): 2.0 min on 4 vCPUs (Intel Xeon).", "Together these used 42 vCPU-minutes."]}}